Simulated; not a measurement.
{"material": "amorphous Al₀.₅Y₀.₅O₁.₂₉N₀.₁₄ on GaN", "family": "amorphous insulators on GaN and silicon carbide", "design": {"channel": "GaN", "host": "Al", "guest": "Y", "share": 0.5, "nitrogen": 0.1}, "what": "one periodic stack of amorphous Al₀.₅Y₀.₅O₁.₂₉N₀.₁₄ and GaN(0001), with two interfaces", "formula": "Al24Ga120Y24H18N128O69", "method": "Quenched from the melt with the learned potential PET-MAD, and partly relaxed in r²SCAN with the channel's inner planes held. The barriers use this stack's line-up, HSE06 edges for the channel, and dielectric-dependent PBE0 edges for the vibrating glass. The channel is two mirrored halves, whose backs are capped with hydrogen and face each other across a gap.", "check_against_measurements": {"summary": "Barriers for holes were compared with 18 photoemission values from three groups, mostly of simple oxides on GaN. A change of insulator within one group's values was 0.63 eV off, against 1.03 eV for predicting no change, but among the metal oxides alone it was hardly better than predicting no change. Barriers for electrons failed the same check (1.6 eV off, no better than no change), and oxynitrides, the interface's own dipole and the other properties are unchecked.", "properties": {"barrier for holes": {"bar": "missed, with an error in a change of 0.63 eV, where 0.5 was allowed and predicting no change gives 1.03", "least_change_taken_as_resolved": "0.65 eV"}}, "failed": {"barrier for electrons": "an error in a change of 1.63 eV, against a bar of 0.50 and 1.60 for predicting no change"}}, "known_limit": "Against 12 measured cases on GaN and SiC, ten of this method's conduction edges were within about 0.8 eV, as often high as low. MgO's was about 3 eV too low, and that of an oxide of Al and Ti 1.5 eV too high. So a change in the barrier for electrons between insulators was no better than predicting none.", "caveats": ["By our own rule, a cell is partly crystallised if its cations' strongest Bragg peak is over half a perfect crystal's. Glassy ones have 0.15 to 0.4 of it, and some lie between.", "The hybrid's gaps of these glasses can miss those of real films by about 2 eV either way. Silica's is 9.9 eV against a measured 8.9 (Afanas'ev and Stesmans, 2000), and MgO's barriers on GaN are 2.3 eV for holes and 0.1 for electrons, against a measured 1.2 and 2.8 (Supardan and colleagues, 2019)."], "against_photoemission": "This very pair wasn't compared. In the check's Al₂O₃ on GaN, the insulator's conduction edge over the channel's valence edge is 0.13 eV above the median of 3 series of measurements (whose values span 0.8 eV), and the barrier for holes is within 0.1 eV of the median of 2 series of measurements (whose values span 0.8 eV). In the check's Al₀.₆₄Ti₀.₃₆O₁.₆₈ on GaN, the insulator's conduction edge over the channel's valence edge is 1.55 eV above one group's measured value, and the barrier for holes is 0.66 eV above one group's measured value. Nitrogen moves the valence edge, and this design may miss by another amount.", "quench_ps": 13.8, "partly_crystallised": false, "strongest_bragg_peak_of_the_cations": 0.238, "barriers_ev": {"electrons": 1.942, "holes": 0.383}, "r2scan_gap_at_one_k_point_ev": 1.403, "largest_force_left_ev_angstrom": 0.248, "structure_from_learned_potential": {"lattice_angstrom": [[9.567, 5.524, 0.0], [-9.567, 5.524, 0.0], [0.0, 0.0, 46.755]], "sites_fractional": [["Ga", 0.0006, 0.5013, 0.6001], ["Ga", 0.1682, 0.8313, 0.6005], ["Ga", 0.0002, 0.9975, 0.5994], ["Ga", 0.1674, 0.3342, 0.6], ["Ga", 0.3349, 0.668, 0.6025], ["Ga", 0.3337, 0.1677, 0.6001], ["Ga", 0.4994, 0.5004, 0.5969], ["Ga", 0.6685, 0.8364, 0.5994], ["Ga", 0.4989, 0.0025, 0.6001], ["Ga", 0.6669, 0.3348, 0.5998], ["Ga", 0.8356, 0.6695, 0.5994], ["Ga", 0.8364, 0.1709, 0.5994], ["N", 0.1674, 0.6644, 0.587], ["N", 0.3331, 0.0016, 0.586], ["N", 0.1666, 0.1671, 0.5867], ["N", 0.3308, 0.5006, 0.5862], ["N", 0.5003, 0.8356, 0.5871], ["N", 0.5003, 0.3314, 0.5855], ["N", 0.6686, 0.6695, 0.5859], ["N", 0.8363, 0.0036, 0.5862], ["N", 0.6677, 0.1685, 0.5867], ["N", 0.8341, 0.5002, 0.5864], ["N", 0.0033, 0.8341, 0.586], ["N", 0.0027, 0.3367, 0.5863], ["Ga", 0.1672, 0.6664, 0.545], ["Ga", 0.3332, 0.0002, 0.5446], ["Ga", 0.1669, 0.1669, 0.5446], ["Ga", 0.3322, 0.5003, 0.5445], ["Ga", 0.4995, 0.8333, 0.545], ["Ga", 0.4999, 0.3322, 0.5441], ["Ga", 0.6674, 0.6674, 0.5442], ["Ga", 0.8339, 0.0005, 0.5444], ["Ga", 0.6664, 0.1667, 0.5446], ["Ga", 0.8336, 0.4999, 0.5445], ["Ga", 0.001, 0.8334, 0.5444], ["Ga", 0.0006, 0.3341, 0.5445], ["N", 0.0, 0.5, 0.5309], ["N", 0.1667, 0.8333, 0.5309], ["N", 0.0, 0.0, 0.5309], ["N", 0.1667, 0.3333, 0.5309], ["N", 0.3333, 0.6667, 0.5309], ["N", 0.3333, 0.1667, 0.5309], ["N", 0.5, 0.5, 0.5309], ["N", 0.6667, 0.8333, 0.5309], ["N", 0.5, 0.0, 0.5309], ["N", 0.6667, 0.3333, 0.5309], ["N", 0.8333, 0.6667, 0.5309], ["N", 0.8333, 0.1667, 0.5309], ["Ga", 0.0, 0.5, 0.489], ["Ga", 0.1667, 0.8333, 0.489], ["Ga", 0.0, 0.0, 0.489], ["Ga", 0.1667, 0.3333, 0.489], ["Ga", 0.3333, 0.6667, 0.489], ["Ga", 0.3333, 0.1667, 0.489], ["Ga", 0.5, 0.5, 0.489], ["Ga", 0.6667, 0.8333, 0.489], ["Ga", 0.5, 0.0, 0.489], ["Ga", 0.6667, 0.3333, 0.489], ["Ga", 0.8333, 0.6667, 0.489], ["Ga", 0.8333, 0.1667, 0.489], ["N", 0.1667, 0.6667, 0.4753], ["N", 0.3333, 1.0, 0.4753], ["N", 0.1667, 0.1667, 0.4753], ["N", 0.3333, 0.5, 0.4753], ["N", 0.5, 0.8333, 0.4753], ["N", 0.5, 0.3333, 0.4753], ["N", 0.6667, 0.6667, 0.4753], ["N", 0.8333, 1.0, 0.4753], ["N", 0.6667, 0.1667, 0.4753], ["N", 0.8333, 0.5, 0.4753], ["N", 0.0, 0.8333, 0.4753], ["N", 1.0, 0.3333, 0.4753], ["Ga", 0.1667, 0.6667, 0.4335], ["Ga", 0.3333, 1.0, 0.4335], ["Ga", 0.1667, 0.1667, 0.4335], ["Ga", 0.3333, 0.5, 0.4335], ["Ga", 0.5, 0.8333, 0.4335], ["Ga", 0.5, 0.3333, 0.4335], ["Ga", 0.6667, 0.6667, 0.4335], ["Ga", 0.8333, 1.0, 0.4335], ["Ga", 0.6667, 0.1667, 0.4335], ["Ga", 0.8333, 0.5, 0.4335], ["Ga", 0.0, 0.8333, 0.4335], ["Ga", 1.0, 0.3333, 0.4335], ["N", 0.0, 0.5, 0.4198], ["N", 0.1667, 0.8333, 0.4198], ["N", 0.0, 0.0, 0.4198], ["N", 0.1667, 0.3333, 0.4198], ["N", 0.3333, 0.6667, 0.4198], ["N", 0.3333, 0.1667, 0.4198], ["N", 0.5, 0.5, 0.4198], ["N", 0.6667, 0.8333, 0.4198], ["N", 0.5, 0.0, 0.4198], ["N", 0.6667, 0.3333, 0.4198], ["N", 0.8333, 0.6667, 0.4198], ["N", 0.8333, 0.1667, 0.4198], ["Ga", 0.0, 0.5, 0.3779], ["Ga", 0.1667, 0.8333, 0.3779], ["Ga", 0.0, 0.0, 0.3779], ["Ga", 0.1667, 0.3333, 0.3779], ["Ga", 0.3333, 0.6667, 0.3779], ["Ga", 0.3333, 0.1667, 0.3779], ["Ga", 0.5, 0.5, 0.3779], ["Ga", 0.6667, 0.8333, 0.3779], ["Ga", 0.5, 0.0, 0.3779], ["Ga", 0.6667, 0.3333, 0.3779], ["Ga", 0.8333, 0.6667, 0.3779], ["Ga", 0.8333, 0.1667, 0.3779], ["N", 0.1667, 0.6667, 0.3642], ["N", 0.3333, 1.0, 0.3642], ["N", 0.1667, 0.1667, 0.3642], ["N", 0.3333, 0.5, 0.3642], ["N", 0.5, 0.8333, 0.3642], ["N", 0.5, 0.3333, 0.3642], ["N", 0.6667, 0.6667, 0.3642], ["N", 0.8333, 1.0, 0.3642], ["N", 0.6667, 0.1667, 0.3642], ["N", 0.8333, 0.5, 0.3642], ["N", 0.0, 0.8333, 0.3642], ["N", 1.0, 0.3333, 0.3642], ["H", 0.3333, 1.0, 0.3424], ["H", 0.1667, 0.1667, 0.3424], ["H", 0.3333, 0.5, 0.3424], ["H", 0.5, 0.8333, 0.3424], ["H", 0.6667, 0.6667, 0.3424], ["H", 0.6667, 0.1667, 0.3424], ["H", 0.8333, 0.5, 0.3424], ["H", 0.0, 0.8333, 0.3424], ["H", 1.0, 0.3333, 0.3424], ["Ga", 0.0024, 0.497, 0.9954], ["Ga", 0.1682, 0.8378, 0.9961], ["Ga", 0.0004, 0.0093, 0.9987], ["Ga", 0.1758, 0.3369, 0.9996], ["Ga", 0.3347, 0.6693, 0.9999], ["Ga", 0.3325, 0.1653, 0.0037], ["Ga", 0.5033, 0.5012, 0.0039], ["Ga", 0.6663, 0.8335, 0.9996], ["Ga", 0.4985, 0.0009, 0.0], ["Ga", 0.6666, 0.3329, 0.0086], ["Ga", 0.8358, 0.6717, 0.9985], ["Ga", 0.8291, 0.1621, 0.0007], ["N", 0.1626, 0.6661, 0.0114], ["N", 0.3323, 0.9981, 0.0144], ["N", 0.1676, 0.1694, 0.0146], ["N", 0.3353, 0.5035, 0.0147], ["N", 0.5, 0.836, 0.0138], ["N", 0.5004, 0.3322, 0.0164], ["N", 0.6711, 0.669, 0.0141], ["N", 0.8315, 0.9985, 0.0143], ["N", 0.6652, 0.1656, 0.015], ["N", 0.8369, 0.5014, 0.0117], ["N", 0.0021, 0.8389, 0.012], ["N", 0.0026, 0.333, 0.0115], ["Ga", 0.1659, 0.6672, 0.0541], ["Ga", 0.3327, 0.9983, 0.0557], ["Ga", 0.1655, 0.1666, 0.056], ["Ga", 0.3325, 0.5005, 0.056], ["Ga", 0.5, 0.8332, 0.0554], ["Ga", 0.4986, 0.333, 0.0578], ["Ga", 0.6685, 0.6683, 0.0557], ["Ga", 0.8333, 0.9991, 0.0555], ["Ga", 0.6662, 0.1641, 0.0569], ["Ga", 0.837, 0.5031, 0.0556], ["Ga", 0.0015, 0.8352, 0.0543], ["Ga", 0.0009, 0.334, 0.0545], ["N", 0.0, 0.5, 0.0692], ["N", 0.1667, 0.8333, 0.0692], ["N", 0.0, 0.0, 0.0692], ["N", 0.1667, 0.3333, 0.0692], ["N", 0.3333, 0.6667, 0.0692], ["N", 0.3333, 0.1667, 0.0692], ["N", 0.5, 0.5, 0.0692], ["N", 0.6667, 0.8333, 0.0692], ["N", 0.5, 0.0, 0.0692], ["N", 0.6667, 0.3333, 0.0692], ["N", 0.8333, 0.6667, 0.0692], ["N", 0.8333, 0.1667, 0.0692], ["Ga", 0.0, 0.5, 0.1111], ["Ga", 0.1667, 0.8333, 0.1111], ["Ga", 0.0, 0.0, 0.1111], ["Ga", 0.1667, 0.3333, 0.1111], ["Ga", 0.3333, 0.6667, 0.1111], ["Ga", 0.3333, 0.1667, 0.1111], ["Ga", 0.5, 0.5, 0.1111], ["Ga", 0.6667, 0.8333, 0.1111], ["Ga", 0.5, 0.0, 0.1111], ["Ga", 0.6667, 0.3333, 0.1111], ["Ga", 0.8333, 0.6667, 0.1111], ["Ga", 0.8333, 0.1667, 0.1111], ["N", 0.1667, 0.6667, 0.1248], ["N", 0.3333, 1.0, 0.1248], ["N", 0.1667, 0.1667, 0.1248], ["N", 0.3333, 0.5, 0.1248], ["N", 0.5, 0.8333, 0.1248], ["N", 0.5, 0.3333, 0.1248], ["N", 0.6667, 0.6667, 0.1248], ["N", 0.8333, 1.0, 0.1248], ["N", 0.6667, 0.1667, 0.1248], ["N", 0.8333, 0.5, 0.1248], ["N", 0.0, 0.8333, 0.1248], ["N", 1.0, 0.3333, 0.1248], ["Ga", 0.1667, 0.6667, 0.1666], ["Ga", 0.3333, 1.0, 0.1666], ["Ga", 0.1667, 0.1667, 0.1666], ["Ga", 0.3333, 0.5, 0.1666], ["Ga", 0.5, 0.8333, 0.1666], ["Ga", 0.5, 0.3333, 0.1666], ["Ga", 0.6667, 0.6667, 0.1666], ["Ga", 0.8333, 1.0, 0.1666], ["Ga", 0.6667, 0.1667, 0.1666], ["Ga", 0.8333, 0.5, 0.1666], ["Ga", 0.0, 0.8333, 0.1666], ["Ga", 1.0, 0.3333, 0.1666], ["N", 0.0, 0.5, 0.1803], ["N", 0.1667, 0.8333, 0.1803], ["N", 0.0, 0.0, 0.1803], ["N", 0.1667, 0.3333, 0.1803], ["N", 0.3333, 0.6667, 0.1803], ["N", 0.3333, 0.1667, 0.1803], ["N", 0.5, 0.5, 0.1803], ["N", 0.6667, 0.8333, 0.1803], ["N", 0.5, 0.0, 0.1803], ["N", 0.6667, 0.3333, 0.1803], ["N", 0.8333, 0.6667, 0.1803], ["N", 0.8333, 0.1667, 0.1803], ["Ga", 0.0, 0.5, 0.2222], ["Ga", 0.1667, 0.8333, 0.2222], ["Ga", 0.0, 0.0, 0.2222], ["Ga", 0.1667, 0.3333, 0.2222], ["Ga", 0.3333, 0.6667, 0.2222], ["Ga", 0.3333, 0.1667, 0.2222], ["Ga", 0.5, 0.5, 0.2222], ["Ga", 0.6667, 0.8333, 0.2222], ["Ga", 0.5, 0.0, 0.2222], ["Ga", 0.6667, 0.3333, 0.2222], ["Ga", 0.8333, 0.6667, 0.2222], ["Ga", 0.8333, 0.1667, 0.2222], ["N", 0.1667, 0.6667, 0.2359], ["N", 0.3333, 1.0, 0.2359], ["N", 0.1667, 0.1667, 0.2359], ["N", 0.3333, 0.5, 0.2359], ["N", 0.5, 0.8333, 0.2359], ["N", 0.5, 0.3333, 0.2359], ["N", 0.6667, 0.6667, 0.2359], ["N", 0.8333, 1.0, 0.2359], ["N", 0.6667, 0.1667, 0.2359], ["N", 0.8333, 0.5, 0.2359], ["N", 0.0, 0.8333, 0.2359], ["N", 1.0, 0.3333, 0.2359], ["H", 0.3333, 1.0, 0.2577], ["H", 0.1667, 0.1667, 0.2577], ["H", 0.3333, 0.5, 0.2577], ["H", 0.5, 0.8333, 0.2577], ["H", 0.6667, 0.6667, 0.2577], ["H", 0.6667, 0.1667, 0.2577], ["H", 0.8333, 0.5, 0.2577], ["H", 0.0, 0.8333, 0.2577], ["H", 1.0, 0.3333, 0.2577], ["O", 0.4451, 0.789, 0.8257], ["N", 0.1891, 0.868, 0.9559], ["O", 0.2095, 0.8395, 0.6384], ["N", 0.3299, 0.1702, 0.6425], ["Y", 0.8508, 0.863, 0.7542], ["O", 0.8493, 0.0083, 0.6815], ["Y", 0.2808, 0.7328, 0.6789], ["Al", 0.8345, 0.5156, 0.6528], ["O", 0.1684, 0.7223, 0.8196], ["O", 0.3623, 0.0901, 0.912], ["O", 0.3104, 0.4777, 0.8513], ["O", 0.4981, 0.0287, 0.6399], ["O", 0.6798, 0.3551, 0.9016], ["O", 0.78, 0.1669, 0.7767], ["Y", 0.7068, 0.22, 0.8685], ["O", 0.6009, 0.7875, 0.9053], ["Al", 0.3325, 0.0045, 0.6523], ["Y", 0.5112, 0.3606, 0.7309], ["O", 0.3946, 0.8542, 0.7325], ["O", 0.0066, 0.9917, 0.64], ["O", 0.3926, 0.8576, 0.9021], ["O", 0.723, 0.6001, 0.74], ["O", 0.128, 0.3405, 0.7981], ["Al", 0.1284, 0.9893, 0.8454], ["Y", 0.6544, 0.9608, 0.8075], ["O", 0.215, 0.9135, 0.8639], ["O", 0.0018, 0.0407, 0.9596], ["Y", 0.4898, 0.6266, 0.938], ["Al", 0.5562, 0.8939, 0.7207], ["Y", 0.8056, 0.5369, 0.7799], ["O", 0.9583, 0.4739, 0.7697], ["O", 0.3846, 0.1326, 0.739], ["O", 0.8433, 0.1966, 0.6387], ["Al", 0.3936, 0.9923, 0.7547], ["O", 0.0807, 0.0161, 0.7622], ["O", 0.9963, 0.479, 0.9544], ["Y", 0.6752, 0.0375, 0.6659], ["O", 0.6999, 0.6041, 0.9015], ["O", 0.6904, 0.8504, 0.6386], ["Al", 0.979, 0.1459, 0.7013], ["Y", 0.0355, 0.6708, 0.856], ["O", 0.6468, 0.8182, 0.9609], ["N", 0.7024, 0.3365, 0.814], ["O", 0.298, 0.9479, 0.6876], ["O", 0.3394, 0.6631, 0.9606], ["O", 0.9585, 0.8188, 0.7173], ["O", 0.7037, 0.5836, 0.8191], ["O", 0.8385, 0.5304, 0.6906], ["Al", 0.1613, 0.445, 0.8748], ["O", 0.0862, 0.2894, 0.8948], ["O", 0.8077, 0.1306, 0.8372], ["O", 0.68, 0.3345, 0.752], ["O", 0.9754, 0.4793, 0.6418], ["Y", 0.9288, 0.0983, 0.8727], ["O", 0.2058, 0.3363, 0.9596], ["Al", 0.3698, 0.9881, 0.8854], ["Y", 0.9912, 0.2511, 0.9377], ["Y", 0.1738, 0.9905, 0.7185], ["Y", 0.217, 0.4527, 0.7289], ["N", 0.7931, 0.135, 0.9013], ["O", 0.7351, 0.7252, 0.6824], ["Y", 0.8415, 0.5196, 0.9286], ["Y", 0.9296, 0.327, 0.8092], ["O", 0.9582, 0.8401, 0.8442], ["O", 0.4954, 0.0234, 0.9606], ["O", 0.0173, 0.6697, 0.905], ["Al", 0.0994, 0.8909, 0.7831], ["O", 0.1344, 0.1428, 0.6912], ["Y", 0.9083, 0.4317, 0.7229], ["O", 0.9317, 0.1033, 0.7372], ["O", 0.6648, 0.8983, 0.7488], ["N", 0.0421, 0.4677, 0.8499], ["N", 0.5065, 0.0396, 0.7855], ["O", 0.3489, 0.1786, 0.964], ["O", 0.8528, 0.6759, 0.959], ["O", 0.4997, 0.4723, 0.9657], ["O", 0.3491, 0.6618, 0.6411], ["O", 0.5109, 0.4049, 0.6872], ["O", 0.6693, 0.0825, 0.7146], ["Al", 0.8114, 0.6629, 0.7065], ["O", 0.3434, 0.576, 0.6972], ["Al", 0.6458, 0.2191, 0.7819], ["Y", 0.4523, 0.7324, 0.8706], ["O", 0.9015, 0.9124, 0.899], ["Al", 0.7386, 0.7711, 0.8891], ["Al", 0.838, 0.8715, 0.6593], ["O", 0.274, 0.6069, 0.7649], ["Al", 0.2275, 0.7178, 0.7476], ["N", 0.997, 0.3208, 0.6957], ["Al", 0.4968, 0.3434, 0.6528], ["Al", 0.1559, 0.155, 0.6536], ["Al", 0.332, 0.3288, 0.8469], ["Al", 0.568, 0.424, 0.8955], ["O", 0.6668, 0.3677, 0.6405], ["O", 0.3249, 0.3544, 0.7478], ["O", 0.8553, 0.6711, 0.6382], ["O", 0.504, 0.3727, 0.8607], ["Y", 0.2451, 0.5747, 0.8109], ["O", 0.1739, 0.164, 0.8524], ["O", 0.8017, 0.1478, 0.9624], ["Y", 0.6423, 0.9851, 0.9333], ["O", 0.4857, 0.4782, 0.6353], ["Y", 0.2078, 0.6948, 0.9302], ["Y", 0.3497, 0.9312, 0.8201], ["Y", 0.2219, 0.2213, 0.7837], ["Al", 0.9956, 0.333, 0.656], ["Al", 0.5863, 0.4036, 0.8258], ["O", 0.1274, 0.6157, 0.7179], ["O", 0.6904, 0.7864, 0.8537], ["Al", 0.3552, 0.3258, 0.9483], ["O", 0.422, 0.401, 0.9149], ["N", 0.2113, 0.8587, 0.7619], ["Y", 0.9989, 0.8728, 0.9366], ["O", 0.1296, 0.2974, 0.6404], ["O", 0.273, 0.5828, 0.8989], ["O", 0.4085, 0.3331, 0.8123], ["O", 0.9275, 0.7594, 0.7873], ["O", 0.524, 0.8367, 0.6856], ["Al", 0.3503, 0.034, 0.9469], ["Y", 0.512, 0.6328, 0.6678], ["Al", 0.7945, 0.7677, 0.8249], ["O", 0.198, 0.0106, 0.8107], ["O", 0.7813, 0.8747, 0.7988], ["O", 0.4972, 0.0509, 0.858], ["Al", 0.7708, 0.0855, 0.7443]]}, "structure_after_r2scan": {"lattice_angstrom": [[9.567, 5.524, 0.0], [-9.567, 5.524, 0.0], [0.0, 0.0, 46.755]], "sites_fractional": [["Ga", 0.9987, 0.4986, 0.6003], ["Ga", 0.1661, 0.8288, 0.6005], ["Ga", 0.9976, 0.9946, 0.5995], ["Ga", 0.1649, 0.3316, 0.6001], ["Ga", 0.3328, 0.666, 0.6028], ["Ga", 0.3311, 0.1645, 0.6001], ["Ga", 0.4976, 0.4975, 0.5977], ["Ga", 0.6666, 0.8335, 0.5996], ["Ga", 0.4975, 0.0005, 0.6003], ["Ga", 0.6651, 0.3325, 0.5998], ["Ga", 0.8342, 0.6667, 0.5996], ["Ga", 0.8336, 0.1678, 0.5997], ["N", 0.1654, 0.662, 0.587], ["N", 0.3318, 0.9993, 0.5859], ["N", 0.1643, 0.1646, 0.5867], ["N", 0.3295, 0.4983, 0.5865], ["N", 0.499, 0.8337, 0.5872], ["N", 0.4984, 0.3293, 0.5856], ["N", 0.6666, 0.6664, 0.5861], ["N", 0.8343, 0.0011, 0.5863], ["N", 0.666, 0.1666, 0.5867], ["N", 0.8326, 0.4977, 0.5863], ["N", 0.0012, 0.8318, 0.586], ["N", 0.0005, 0.3341, 0.5864], ["Ga", 0.1669, 0.666, 0.5452], ["Ga", 0.3332, 0.0, 0.5447], ["Ga", 0.1666, 0.1666, 0.5447], ["Ga", 0.3321, 0.5002, 0.5448], ["Ga", 0.4994, 0.8332, 0.5452], ["Ga", 0.4998, 0.3322, 0.5443], ["Ga", 0.6672, 0.6671, 0.5444], ["Ga", 0.8336, 0.0003, 0.5446], ["Ga", 0.6662, 0.1666, 0.5448], ["Ga", 0.8335, 0.4997, 0.5446], ["Ga", 0.0008, 0.8333, 0.5445], ["Ga", 0.0004, 0.3339, 0.5446], ["N", 0.0, 0.5, 0.5309], ["N", 0.1667, 0.8333, 0.5309], ["N", 0.0, 0.0, 0.5309], ["N", 0.1667, 0.3333, 0.5309], ["N", 0.3333, 0.6667, 0.5309], ["N", 0.3333, 0.1667, 0.5309], ["N", 0.5, 0.5, 0.5309], ["N", 0.6667, 0.8333, 0.5309], ["N", 0.5, 0.0, 0.5309], ["N", 0.6667, 0.3333, 0.5309], ["N", 0.8333, 0.6667, 0.5309], ["N", 0.8333, 0.1667, 0.5309], ["Ga", 0.0, 0.5, 0.489], ["Ga", 0.1667, 0.8333, 0.489], ["Ga", 0.0, 0.0, 0.489], ["Ga", 0.1667, 0.3333, 0.489], ["Ga", 0.3333, 0.6667, 0.489], ["Ga", 0.3333, 0.1667, 0.489], ["Ga", 0.5, 0.5, 0.489], ["Ga", 0.6667, 0.8333, 0.489], ["Ga", 0.5, 0.0, 0.489], ["Ga", 0.6667, 0.3333, 0.489], ["Ga", 0.8333, 0.6667, 0.489], ["Ga", 0.8333, 0.1667, 0.489], ["N", 0.1667, 0.6667, 0.4753], ["N", 0.3333, 1.0, 0.4753], ["N", 0.1667, 0.1667, 0.4753], ["N", 0.3333, 0.5, 0.4753], ["N", 0.5, 0.8333, 0.4753], ["N", 0.5, 0.3333, 0.4753], ["N", 0.6667, 0.6667, 0.4753], ["N", 0.8333, 1.0, 0.4753], ["N", 0.6667, 0.1667, 0.4753], ["N", 0.8333, 0.5, 0.4753], ["N", 0.0, 0.8333, 0.4753], ["N", 1.0, 0.3333, 0.4753], ["Ga", 0.1667, 0.6667, 0.4335], ["Ga", 0.3333, 1.0, 0.4335], ["Ga", 0.1667, 0.1667, 0.4335], ["Ga", 0.3333, 0.5, 0.4335], ["Ga", 0.5, 0.8333, 0.4335], ["Ga", 0.5, 0.3333, 0.4335], ["Ga", 0.6667, 0.6667, 0.4335], ["Ga", 0.8333, 1.0, 0.4335], ["Ga", 0.6667, 0.1667, 0.4335], ["Ga", 0.8333, 0.5, 0.4335], ["Ga", 0.0, 0.8333, 0.4335], ["Ga", 1.0, 0.3333, 0.4335], ["N", 0.0, 0.5, 0.4198], ["N", 0.1667, 0.8333, 0.4198], ["N", 0.0, 0.0, 0.4198], ["N", 0.1667, 0.3333, 0.4198], ["N", 0.3333, 0.6667, 0.4198], ["N", 0.3333, 0.1667, 0.4198], ["N", 0.5, 0.5, 0.4198], ["N", 0.6667, 0.8333, 0.4198], ["N", 0.5, 0.0, 0.4198], ["N", 0.6667, 0.3333, 0.4198], ["N", 0.8333, 0.6667, 0.4198], ["N", 0.8333, 0.1667, 0.4198], ["Ga", 0.0, 0.5, 0.3779], ["Ga", 0.1667, 0.8333, 0.3779], ["Ga", 0.0, 0.0, 0.3779], ["Ga", 0.1667, 0.3333, 0.3779], ["Ga", 0.3333, 0.6667, 0.3779], ["Ga", 0.3333, 0.1667, 0.3779], ["Ga", 0.5, 0.5, 0.3779], ["Ga", 0.6667, 0.8333, 0.3779], ["Ga", 0.5, 0.0, 0.3779], ["Ga", 0.6667, 0.3333, 0.3779], ["Ga", 0.8333, 0.6667, 0.3779], ["Ga", 0.8333, 0.1667, 0.3779], ["N", 0.1667, 0.6667, 0.3642], ["N", 0.3333, 1.0, 0.3642], ["N", 0.1667, 0.1667, 0.3642], ["N", 0.3333, 0.5, 0.3642], ["N", 0.5, 0.8333, 0.3642], ["N", 0.5, 0.3333, 0.3642], ["N", 0.6667, 0.6667, 0.3642], ["N", 0.8333, 1.0, 0.3642], ["N", 0.6667, 0.1667, 0.3642], ["N", 0.8333, 0.5, 0.3642], ["N", 0.0, 0.8333, 0.3642], ["N", 1.0, 0.3333, 0.3642], ["H", 0.3333, 1.0, 0.3424], ["H", 0.1667, 0.1667, 0.3424], ["H", 0.3333, 0.5, 0.3424], ["H", 0.5, 0.8333, 0.3424], ["H", 0.6667, 0.6667, 0.3424], ["H", 0.6667, 0.1667, 0.3424], ["H", 0.8333, 0.5, 0.3424], ["H", 0.0, 0.8333, 0.3424], ["H", 1.0, 0.3333, 0.3424], ["Ga", 0.0049, 0.4994, 0.9963], ["Ga", 0.1703, 0.8392, 0.9959], ["Ga", 0.0012, 0.0072, 0.9983], ["Ga", 0.1742, 0.336, 0.9994], ["Ga", 0.339, 0.668, 0.9979], ["Ga", 0.3327, 0.1655, 0.0026], ["Ga", 0.5024, 0.4998, 0.0043], ["Ga", 0.6698, 0.8376, 0.9994], ["Ga", 0.4989, 0.0029, 0.9998], ["Ga", 0.6666, 0.3325, 0.0083], ["Ga", 0.8344, 0.6702, 0.9986], ["Ga", 0.8304, 0.1645, 0.0001], ["N", 0.1687, 0.6684, 0.0111], ["N", 0.333, 0.9997, 0.0144], ["N", 0.1677, 0.1684, 0.0144], ["N", 0.335, 0.5026, 0.0146], ["N", 0.5014, 0.8368, 0.0131], ["N", 0.5002, 0.331, 0.0164], ["N", 0.6703, 0.6699, 0.014], ["N", 0.8346, 0.0013, 0.0141], ["N", 0.6663, 0.1661, 0.015], ["N", 0.837, 0.5015, 0.0122], ["N", 0.0019, 0.8371, 0.012], ["N", 0.0032, 0.3339, 0.012], ["Ga", 0.1676, 0.6678, 0.0537], ["Ga", 0.3327, 0.9987, 0.0555], ["Ga", 0.1656, 0.1666, 0.0556], ["Ga", 0.3321, 0.5006, 0.0558], ["Ga", 0.4999, 0.8332, 0.0548], ["Ga", 0.4984, 0.3325, 0.0576], ["Ga", 0.6685, 0.6687, 0.0555], ["Ga", 0.8339, 0.9997, 0.0553], ["Ga", 0.6664, 0.1641, 0.0566], ["Ga", 0.8368, 0.503, 0.0556], ["Ga", 0.0016, 0.8351, 0.0541], ["Ga", 0.0009, 0.3339, 0.0544], ["N", 0.0, 0.5, 0.0692], ["N", 0.1667, 0.8333, 0.0692], ["N", 0.0, 0.0, 0.0692], ["N", 0.1667, 0.3333, 0.0692], ["N", 0.3333, 0.6667, 0.0692], ["N", 0.3333, 0.1667, 0.0692], ["N", 0.5, 0.5, 0.0692], ["N", 0.6667, 0.8333, 0.0692], ["N", 0.5, 0.0, 0.0692], ["N", 0.6667, 0.3333, 0.0692], ["N", 0.8333, 0.6667, 0.0692], ["N", 0.8333, 0.1667, 0.0692], ["Ga", 0.0, 0.5, 0.1111], ["Ga", 0.1667, 0.8333, 0.1111], ["Ga", 0.0, 0.0, 0.1111], ["Ga", 0.1667, 0.3333, 0.1111], ["Ga", 0.3333, 0.6667, 0.1111], ["Ga", 0.3333, 0.1667, 0.1111], ["Ga", 0.5, 0.5, 0.1111], ["Ga", 0.6667, 0.8333, 0.1111], ["Ga", 0.5, 0.0, 0.1111], ["Ga", 0.6667, 0.3333, 0.1111], ["Ga", 0.8333, 0.6667, 0.1111], ["Ga", 0.8333, 0.1667, 0.1111], ["N", 0.1667, 0.6667, 0.1248], ["N", 0.3333, 1.0, 0.1248], ["N", 0.1667, 0.1667, 0.1248], ["N", 0.3333, 0.5, 0.1248], ["N", 0.5, 0.8333, 0.1248], ["N", 0.5, 0.3333, 0.1248], ["N", 0.6667, 0.6667, 0.1248], ["N", 0.8333, 1.0, 0.1248], ["N", 0.6667, 0.1667, 0.1248], ["N", 0.8333, 0.5, 0.1248], ["N", 0.0, 0.8333, 0.1248], ["N", 1.0, 0.3333, 0.1248], ["Ga", 0.1667, 0.6667, 0.1666], ["Ga", 0.3333, 1.0, 0.1666], ["Ga", 0.1667, 0.1667, 0.1666], ["Ga", 0.3333, 0.5, 0.1666], ["Ga", 0.5, 0.8333, 0.1666], ["Ga", 0.5, 0.3333, 0.1666], ["Ga", 0.6667, 0.6667, 0.1666], ["Ga", 0.8333, 1.0, 0.1666], ["Ga", 0.6667, 0.1667, 0.1666], ["Ga", 0.8333, 0.5, 0.1666], ["Ga", 0.0, 0.8333, 0.1666], ["Ga", 1.0, 0.3333, 0.1666], ["N", 0.0, 0.5, 0.1803], ["N", 0.1667, 0.8333, 0.1803], ["N", 0.0, 0.0, 0.1803], ["N", 0.1667, 0.3333, 0.1803], ["N", 0.3333, 0.6667, 0.1803], ["N", 0.3333, 0.1667, 0.1803], ["N", 0.5, 0.5, 0.1803], ["N", 0.6667, 0.8333, 0.1803], ["N", 0.5, 0.0, 0.1803], ["N", 0.6667, 0.3333, 0.1803], ["N", 0.8333, 0.6667, 0.1803], ["N", 0.8333, 0.1667, 0.1803], ["Ga", 0.0, 0.5, 0.2222], ["Ga", 0.1667, 0.8333, 0.2222], ["Ga", 0.0, 0.0, 0.2222], ["Ga", 0.1667, 0.3333, 0.2222], ["Ga", 0.3333, 0.6667, 0.2222], ["Ga", 0.3333, 0.1667, 0.2222], ["Ga", 0.5, 0.5, 0.2222], ["Ga", 0.6667, 0.8333, 0.2222], ["Ga", 0.5, 0.0, 0.2222], ["Ga", 0.6667, 0.3333, 0.2222], ["Ga", 0.8333, 0.6667, 0.2222], ["Ga", 0.8333, 0.1667, 0.2222], ["N", 0.1667, 0.6667, 0.2359], ["N", 0.3333, 1.0, 0.2359], ["N", 0.1667, 0.1667, 0.2359], ["N", 0.3333, 0.5, 0.2359], ["N", 0.5, 0.8333, 0.2359], ["N", 0.5, 0.3333, 0.2359], ["N", 0.6667, 0.6667, 0.2359], ["N", 0.8333, 1.0, 0.2359], ["N", 0.6667, 0.1667, 0.2359], ["N", 0.8333, 0.5, 0.2359], ["N", 0.0, 0.8333, 0.2359], ["N", 1.0, 0.3333, 0.2359], ["H", 0.3333, 1.0, 0.2577], ["H", 0.1667, 0.1667, 0.2577], ["H", 0.3333, 0.5, 0.2577], ["H", 0.5, 0.8333, 0.2577], ["H", 0.6667, 0.6667, 0.2577], ["H", 0.6667, 0.1667, 0.2577], ["H", 0.8333, 0.5, 0.2577], ["H", 0.0, 0.8333, 0.2577], ["H", 1.0, 0.3333, 0.2577], ["O", 0.4598, 0.7704, 0.8235], ["N", 0.1904, 0.8679, 0.9558], ["O", 0.2038, 0.8361, 0.6383], ["N", 0.3245, 0.1645, 0.6422], ["Y", 0.8449, 0.8514, 0.7538], ["O", 0.8425, 0.9978, 0.6819], ["Y", 0.2742, 0.7264, 0.6802], ["Al", 0.8304, 0.5097, 0.653], ["O", 0.186, 0.6677, 0.8264], ["O", 0.3675, 0.0936, 0.9104], ["O", 0.2774, 0.4506, 0.8526], ["O", 0.4949, 0.024, 0.64], ["O", 0.6769, 0.3572, 0.9016], ["O", 0.7799, 0.1659, 0.7771], ["Y", 0.7333, 0.2345, 0.8691], ["O", 0.5945, 0.7869, 0.9022], ["Al", 0.3288, 0.9989, 0.6523], ["Y", 0.4987, 0.3395, 0.7319], ["O", 0.3813, 0.8407, 0.7326], ["O", 0.0016, 0.9865, 0.6401], ["O", 0.3956, 0.8646, 0.9084], ["O", 0.7182, 0.593, 0.7396], ["O", 0.1202, 0.3279, 0.7995], ["Al", 0.1254, 0.9668, 0.8465], ["Y", 0.6617, 0.9542, 0.8104], ["O", 0.223, 0.9006, 0.8639], ["O", 0.9987, 0.0287, 0.9591], ["Y", 0.5316, 0.6375, 0.9381], ["Al", 0.5473, 0.8864, 0.7217], ["Y", 0.7882, 0.5233, 0.7802], ["O", 0.9502, 0.4723, 0.7698], ["O", 0.3702, 0.1102, 0.7411], ["O", 0.8371, 0.1887, 0.6389], ["Al", 0.3838, 0.9732, 0.7571], ["O", 0.0786, 0.9956, 0.7612], ["O", 0.0038, 0.4964, 0.9564], ["Y", 0.6705, 0.032, 0.6671], ["O", 0.6867, 0.6065, 0.9013], ["O", 0.6864, 0.8438, 0.6388], ["Al", 0.9695, 0.1364, 0.7016], ["Y", 0.0471, 0.6485, 0.8617], ["O", 0.6617, 0.8318, 0.9604], ["N", 0.6838, 0.3304, 0.8131], ["O", 0.2939, 0.9435, 0.6876], ["O", 0.3548, 0.6576, 0.9586], ["O", 0.9575, 0.809, 0.7163], ["O", 0.6832, 0.5807, 0.8178], ["O", 0.8333, 0.521, 0.6906], ["Al", 0.1294, 0.4295, 0.8741], ["O", 0.089, 0.2829, 0.8953], ["O", 0.8109, 0.1302, 0.8366], ["O", 0.6705, 0.3208, 0.7519], ["O", 0.9703, 0.4728, 0.6416], ["Y", 0.9263, 0.0891, 0.8709], ["O", 0.1991, 0.3295, 0.96], ["Al", 0.3753, 0.9833, 0.8858], ["Y", 0.9868, 0.2118, 0.9367], ["Y", 0.1683, 0.9891, 0.7173], ["Y", 0.2092, 0.4352, 0.727], ["N", 0.7954, 0.1275, 0.9013], ["O", 0.7295, 0.7158, 0.6824], ["Y", 0.8383, 0.5073, 0.9304], ["Y", 0.9302, 0.3311, 0.8095], ["O", 0.9629, 0.8078, 0.8446], ["O", 0.4972, 0.0325, 0.9611], ["O", 0.0072, 0.6744, 0.909], ["Al", 0.0927, 0.8746, 0.7837], ["O", 0.1277, 0.1382, 0.6911], ["Y", 0.8992, 0.4222, 0.7241], ["O", 0.9277, 0.0945, 0.7376], ["O", 0.6594, 0.8872, 0.7487], ["N", 0.9666, 0.4153, 0.8576], ["N", 0.505, 0.0246, 0.7866], ["O", 0.3455, 0.1781, 0.9629], ["O", 0.837, 0.6658, 0.959], ["O", 0.4985, 0.4672, 0.9663], ["O", 0.3447, 0.6597, 0.6413], ["O", 0.5018, 0.3822, 0.6883], ["O", 0.6645, 0.0743, 0.7157], ["Al", 0.8064, 0.6537, 0.7063], ["O", 0.3374, 0.5665, 0.6964], ["Al", 0.6378, 0.2068, 0.7827], ["Y", 0.4372, 0.7571, 0.8711], ["O", 0.9009, 0.909, 0.8989], ["Al", 0.7376, 0.7745, 0.8864], ["Al", 0.8333, 0.8632, 0.6596], ["O", 0.2736, 0.5845, 0.7631], ["Al", 0.2197, 0.6968, 0.7494], ["N", 0.9868, 0.31, 0.6955], ["Al", 0.4922, 0.3359, 0.6531], ["Al", 0.1506, 0.15, 0.6535], ["Al", 0.3126, 0.3114, 0.8491], ["Al", 0.5633, 0.4229, 0.8951], ["O", 0.6632, 0.3631, 0.6403], ["O", 0.3087, 0.3314, 0.7479], ["O", 0.8529, 0.6661, 0.6383], ["O", 0.4907, 0.3653, 0.861], ["Y", 0.2878, 0.5576, 0.8086], ["O", 0.1618, 0.1396, 0.8537], ["O", 0.802, 0.1531, 0.962], ["Y", 0.6346, 0.9857, 0.9323], ["O", 0.484, 0.4736, 0.6361], ["Y", 0.204, 0.688, 0.9324], ["Y", 0.3368, 0.894, 0.8183], ["Y", 0.2062, 0.2015, 0.7845], ["Al", 0.9886, 0.3257, 0.6561], ["Al", 0.5706, 0.3998, 0.8256], ["O", 0.1212, 0.6039, 0.7187], ["O", 0.7239, 0.8172, 0.8511], ["Al", 0.3519, 0.3282, 0.9481], ["O", 0.4209, 0.4054, 0.9152], ["N", 0.2142, 0.8291, 0.7706], ["Y", 0.9923, 0.8549, 0.9351], ["O", 0.1241, 0.2917, 0.6403], ["O", 0.2199, 0.6041, 0.889], ["O", 0.3889, 0.3314, 0.8132], ["O", 0.9189, 0.7462, 0.7884], ["O", 0.5172, 0.8314, 0.6862], ["Al", 0.3502, 0.0345, 0.9456], ["Y", 0.5074, 0.6324, 0.6675], ["Al", 0.8083, 0.765, 0.8228], ["O", 0.1912, 0.9933, 0.8114], ["O", 0.8031, 0.8868, 0.798], ["O", 0.4971, 0.9995, 0.8589], ["Al", 0.7653, 0.0752, 0.7457]]}, "definitions": "The barrier for holes is the channel's valence edge less the insulator's, and that for electrons is the insulator's conduction edge less the channel's. By our own rule, the glass's valence edge passes over one filled level for every 20 anions, which in oxides usually puts it 0.2 to 0.7 eV under the highest, and with nitrogen can put it further. Its conduction edge passes over up to as many empty levels that are spread over fewer than ten atoms.", "run_times": ["r²SCAN and HSE06 on the channel's crystal (4 atoms): 11 s on 16 vCPUs (Intel Xeon).", "melt, quench and vibrations of the glass with PET-MAD, 6 runs (112 atoms): 2,210 to 2,856 s each on 4 vCPUs (AMD EPYC).", "r²SCAN relaxation of the glass in the DFT code, 6 runs (112 atoms): 178 to 834 s each on 16 vCPUs (AMD EPYC, Intel Xeon).", "levels of the glass in the DFT code, once with HSE06 and twice with dielectric-dependent PBE0, 6 runs (112 atoms): 197 to 397 s each on 16 vCPUs (AMD EPYC, Intel Xeon).", "melt and quench of the insulator on the channel with PET-MAD, 10 runs (293 atoms): 1,160 to 1,787 s each on 16 vCPUs (AMD EPYC, Intel Xeon).", "r²SCAN relaxation of the stack in the DFT code, 10 runs (383 atoms): 338 to 972 s each on 16 vCPUs (AMD EPYC, Intel Xeon)."]}